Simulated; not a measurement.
{"formula": "AgZnGaF6", "space_group": "P-31c", "property": "electronic permittivity and Born charges", "method": {"name": "HSE06 perturbation theory, with the ions held, on the structure from r²SCAN", "program": "dft", "known_error": "In our tests of HSE06 on 19 crystals without moments, the electronic permittivity was typically 2% from the measured one, and at worst 35% too low."}, "notes": ["The indices and the reflectance, at normal incidence, hold well below the gap and above the vibrations, and the polarisability is by Clausius and Mossotti's relation. A single permittivity is a mean over directions, and the single index and the reflectance follow from the mean electronic permittivity. The principal indices are listed lowest first, and the birefringence is their spread.", "Tensors have x along a and y in the plane of a and b, and a Born tensor is that of the atom at its site's listed position, with a row for each direction of the field.", "The structure's stability wasn't tested in HSE06.", "The remaining notes are on the crystal's structure and ground state.", "r²SCAN puts Cu's and Ag's filled d levels too high, so such a compound's gap is typically 1 to 2 eV too narrow, and can close."], "values": {"electronic_permittivity": 2.22, "refractive_index": 1.49, "principal_refractive_indices": [1.472, 1.5, 1.5], "birefringence": 0.028, "reflectance_below_the_gap": 0.039, "electronic_polarisability_Å3_per_formula_unit": 8.45, "electronic_permittivity_tensor": [[2.25, 0, 0], [0, 2.25, 0], [0, 0, 2.17]], "born_charges_e": [{"site": "Ag", "mean": 1.38, "tensor": [[1.32, -0.01, 0], [0.01, 1.32, 0], [0, 0, 1.5]]}, {"site": "Zn", "mean": 2.2, "tensor": [[2.38, 0, 0], [0, 2.38, 0], [0, 0, 1.84]]}, {"site": "Ga", "mean": 2.99, "tensor": [[3.16, 0, 0], [0, 3.16, 0], [0, 0, 2.65]]}, {"site": "F", "mean": -1.1, "tensor": [[-1.17, -0.15, 0.11], [-0.16, -1.12, -0.31], [0.11, -0.31, -1.0]]}]}, "structure": {"cell": {"a": 5.252, "c": 10.24}, "sites": [["Ag", "2b", 0, 0, 0], ["Zn", "2c", "1/3", "2/3", 0.25], ["Ga", "2d", "2/3", "1/3", 0.25], ["F", "12i", 0.019, 0.3823, 0.6467]], "relaxed_in": "r²SCAN", "starting_structure": "a calculated one from the Alexandria database"}, "ground_state": {"method": "r²SCAN", "program": "dft", "energy_above_hull_meV_per_atom": 20, "magnetic_order": "none"}, "run_times": {"this_property": ["HSE06 single point (18 atoms, 32 k-points): 22 s on 16 vCPUs (Intel Xeon).", "HSE06 DFPT permittivity and Born charges with their ground state (18 atoms, 32 k-points, further k-points of its own for the field's response): 1.9 min on 16 vCPUs (Intel Xeon).", "Together these used 36 vCPU-minutes."]}}